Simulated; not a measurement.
{"material": "A free film of non-polar orthorhombic (Pbcn) HfO2 with (101) faces, 3 layers of cations thick, at its crystal's own lattice, bare", "series": ["A free film of non-polar orthorhombic (Pbcn) HfO2 with (101) faces, at its crystal's own lattice, bare. What changes is the thickness.", "A free film of HfO2 with faces that come from the fluorite cube's {110}, 3 layers of cations thick, at its crystal's own lattice, bare. What changes is the phase and its face.", "A free film of a compound in the phase non-polar orthorhombic (Pbcn) with (101) faces, 3 layers of cations thick, at its crystal's own lattice, bare. What changes is the compound."], "method": "Plane-wave PAW DFT in VASP 6.6.1, with static nuclei and a 600 eV cutoff, on a neutral periodic film of Hf6O12 with 14 Å of vacuum and a dipole correction. It was cut from the crystal's r²SCAN+rVV10 structure (indexed on a cell of 4.899, 5.708 and 5.204 Å at 90.0°, 90.0° and 90.0°), with a face of 5.708 × 7.148 Å at 90.0°. Energies are on a 2×1 k-mesh that is shifted off Γ. Levels are on a 2×2 one with Γ, which can miss a band's edge, and so are HSE06's energies, as differences from r²SCAN+rVV10's. One-shot HSE06 is HSE06's energy and levels on r²SCAN+rVV10's orbitals, without self-consistency. There is no vibrational energy, substrate or electrode. The learned potential PET-MAD, with an electrostatic term of ours, relaxed 911 arrangements of a face on 3 cuts of the crystal, with the inside held, and then 68 whole films. It also relaxed 8 starts made from the forms that like films take at another thickness or strain, in a smaller cell or in a like compound. With steps from PET-MAD, r²SCAN+rVV10 relaxed 8 structures, and this is the lowest. The others ended +0.51, +0.55, +2.74, +3.01, +3.01, +3.01 and +3.01 eV from it. One that only DFT keeps may have little or no barrier against leaving its phase. No larger cell was searched, and no other phase unless this film or a like one fell into it. Every atom was free, with no symmetry. The other functionals' values are single points on that structure and on its crystal's. By our own marks, a film keeps its phase if at most a twentieth of its middle layers' bonds break, as few are new, and as vectors they lie within 0.35 Å of the crystal's on average. A bond that moves by over 1.2 Å counts as broken.", "known_errors": ["r²SCAN+rVV10's bare surface energies, as means over Wulff shapes, against 17 measured on oxides, nearly all by calorimetry on powders: 28% off on average (our mark is 25%), and 7 are too large in size; the changes between them are 79% off (mark 50%), and 37 of 49 go the right way. This missed our marks. The measurements disagree too: monoclinic ZrO2 has 3.45 J/m² by its heat of solution (Radha et al., 2009), and 1.93 by that of adsorbing water (Drazin and Castro, 2015).", "r²SCAN+rVV10's shifts of the outer atoms, against 18 from diffraction on TiO2, Al2O3, MgO and ZnO: 64% off on average (our mark is 40%), and 12 are too large in size; 16 of 18 have the right sign. This missed our marks.", "The crystals' ionisation energies in HSE06, one-shot or self-consistent, against 9 from photoemission on oxides and GaN: 7% off on average (our mark is 10%), and 3 are too large in size; the changes between them are 71% off (mark 50%), and 24 of 27 go the right way. This missed our marks.", "A search with twice the effort, from another seed, found a lower form, by over 0.02 J/m², in 0 of 40 bare films that keep their phase. The largest gain was 0.00 J/m², or 0% of their mean surface energy.", "The records give the forms so found, but a film with no such start may have missed as much.", "In PBEsol, Quantum ESPRESSO's energies for each area differ from VASP's by 1.1% on average, in 82 of our bare films.", "On average over the 348 of our bare HfO2 films that had both, one-shot HSE06 differs from self-consistent HSE06 by 0.3% in the energy for each area, +0.05 eV (+0.6%) in the ionisation energy and +0.13 eV (+2.5%) in the gap.", "Another code, our DFT code, with its own PAW files, puts the polar, antipolar and tetragonal crystals' r²SCAN+rVV10 energies over the monoclinic's within 2.1 meV per cation of VASP's, and within 3.5%."], "doubts": ["Some of these results are doubtful; see the notes after them."], "thickness_at_the_crystal's_density_nm": 0.54, "r²SCAN+rVV10_phase": "Of the 18 bonds that its middle has as cut, it has broken 7, and it has made 2 new. As vectors they lie 1.00 Å from the crystal's. The coordination there is 5.5. So it has left its phase, as it was cut.", "energies": {"about": "The film's energy over that of its crystal, for the area of its two faces, so it's their mean.", "excess_energy_J_per_m2": {"r²SCAN+rVV10": 1.596, "r²SCAN": 1.388, "PBEsol": 1.263, "LDA": 1.483, "one-shot HSE06": 1.261, "HSE06": 1.257, "spread_as_percent_of_the_main_value": 21}, "the_compound's_usual_phase": "monoclinic (P2₁/c)", "the_film's_energy_over_that_phase's_crystal_meV_per_cation": {"r²SCAN+rVV10": 1475.6, "r²SCAN": 1271.0, "PBEsol": 1205.4, "LDA": 1444.0, "one-shot HSE06": 1135.6, "HSE06": 1132.4}, "its_own_crystal's_part_of_that_meV_per_cation": {"r²SCAN+rVV10": 120.4, "r²SCAN": 92.7, "PBEsol": 133.1, "LDA": 184.9, "one-shot HSE06": 65.4, "HSE06": 65.5}}, "r²SCAN+rVV10_stress": {"about": "The film's stress beyond its crystal's, as the mean of its two faces. It's positive where a face would shrink, and x is along the cell's first axis.", "excess_stress_N_per_m": {"xx": 1.63, "yy": 5.7, "xy": -0.07}}, "levels_eV": {"the_top's_vacuum_over_the_bottom's": {"r²SCAN+rVV10": 0.01, "r²SCAN": 0.0, "PBEsol": 0.03, "LDA": 0.04, "HSE06": -0.02}, "about_the_edges": "Against the vacuum beside each face. The film's own edges are its last filled and first empty levels, wherever in the film they lie.", "the_film's_own_edges": {"r²SCAN+rVV10": {"top": {"ionisation_energy": 7.09, "electron_affinity": 2.5}, "bottom": {"ionisation_energy": 7.08, "electron_affinity": 2.49}, "gap": 4.59}, "one-shot HSE06": {"top": {"ionisation_energy": 7.84, "electron_affinity": 2.17}, "bottom": {"ionisation_energy": 7.83, "electron_affinity": 2.16}, "gap": 5.67}, "HSE06": {"top": {"ionisation_energy": 7.78, "electron_affinity": 2.24}, "bottom": {"ionisation_energy": 7.8, "electron_affinity": 2.26}, "gap": 5.54}}}, "r²SCAN+rVV10_structure": {"about": "Coordinations are Hoppe's effective ones, with their weighted bond lengths. An anion's charge is Bader's, with its hydrogens'. A face's anions are those down to 1.2 Å under its outer layer of cations.", "space_group_within_0.05_A": "P1", "its_cut_leaves_two_like_faces": true, "the_crystal": {"coordination": 5.9, "bond_A": 2.081, "bader_charge_e": 2.67, "anions": ["8 O on 3 cations at 2.09 Å, -1.33 e"]}, "layers_of_cations_from_the_top": {"coordination": [5.5, 5.5, 4.1], "bond_A": [2.109, 2.092, 1.992], "bader_charge_e": [2.62, 2.62, 2.57]}, "spacings_between_them_A": [1.135, 2.196], "their_changes_from_the_crystal's_percent": [-36.4, 23.1], "each_face's_anions_and_any_foreign_ones_inside": {"top": ["1 O on 2 cations at 2.07 Å, -1.32 e", "4 O on 3 cations at 2.12 Å, -1.31 e"], "bottom": ["4 O on 2 cations at 1.98 Å, -1.26 e"]}, "cell_A": [[5.708, 0.0, 0.0], [0.0, 7.148, 0.0], [0.0, 0.0, 19.0]], "fractional_positions": {"O": "0.0406 0.5660 0.6319; 0.2832 0.0628 0.6246; 0.4828 0.5265 0.6062; 0.8708 0.2832 0.5604; 0.9297 0.8633 0.5533; 0.5060 0.8197 0.5230; 0.1537 0.5657 0.5055; 0.3779 0.1989 0.4971; 0.6733 0.5356 0.4512; 0.8764 0.0948 0.4259; 0.3264 0.8883 0.3859; 0.2695 0.3948 0.3681", "Hf": "0.2441 0.7849 0.5934; 0.2202 0.3286 0.5880; 0.7771 0.5883 0.5487; 0.7104 0.0663 0.5132; 0.3631 0.6213 0.4237; 0.2092 0.1430 0.4071"}}, "notes_on_the_results": {"doubts": ["This film has left the phase that it was cut from, so its values are those of what it became, and its energy for each area isn't that phase's surface energy. "]}, "run_times": ["a crystal's r²SCAN+rVV10 relaxation in VASP, with steps from PET-MAD, 3 runs (12 to 24 atoms): 415 to 482 s each on 16 vCPUs (AMD EPYC).", "a search of the faces with the learned potential PET-MAD, 4 runs (18 atoms): 99 to 357 s each on 16 vCPUs (AMD EPYC, Intel Xeon).", "a film's r²SCAN+rVV10 relaxation in VASP, with steps from PET-MAD, 12 runs (18 atoms): 209 to 2,168 s each on 8 vCPUs (AMD EPYC, Intel Xeon).", "relaxations with the learned potential PET-MAD, 2 runs (18 atoms): 50 to 54 s each on 8 vCPUs (AMD EPYC).", "a film's single points in VASP, in r²SCAN+rVV10, r²SCAN, PBEsol and the LDA, with Bader's charges by critic2 (18 atoms): 332 s on 8 vCPUs (AMD EPYC).", "a film's one-shot HSE06 single point in VASP, after one in r²SCAN+rVV10 (18 atoms): 110 s on 16 vCPUs (AMD EPYC).", "a film's HSE06 single point in VASP, after one in r²SCAN+rVV10 (18 atoms): 596 s on 16 vCPUs (Intel Xeon).", "a crystal's single points in VASP, in r²SCAN+rVV10, r²SCAN, PBEsol and the LDA, with Bader's charges by critic2 (12 atoms): 142 s on 8 vCPUs (Intel Xeon).", "a crystal's one-shot HSE06 single point in VASP, after one in r²SCAN+rVV10, 3 runs (12 atoms): 134 to 192 s each on 8 vCPUs (AMD EPYC, Intel Xeon).", "a crystal's HSE06 single point in VASP, after one in r²SCAN+rVV10, 3 runs (12 atoms): 583 to 905 s each on 32 vCPUs (AMD EPYC, Intel Xeon).", "a crystal's single points in VASP, in r²SCAN+rVV10, r²SCAN, PBEsol and the LDA, with Bader's charges by critic2, 2 runs (12 atoms): 176 to 228 s each on 16 vCPUs (AMD EPYC).", "a crystal's r²SCAN+rVV10 relaxation in VASP, with steps from PET-MAD, 6 runs (12 atoms): 264 to 519 s each on 8 vCPUs (AMD EPYC)."]}